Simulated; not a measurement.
{"defect": "a vacancy of O", "place": "4.1 Å from the electrode's outer plane at interface 1, in the orthorhombic Hf₀.₅Zr₀.₅O₂", "stack": "orthorhombic Hf₀.₅Zr₀.₅O₂ between TiN(111) electrodes with 5.6 more O per nm²", "series": ["A vacancy of O (4-fold in the interior), in a stack of orthorhombic Hf₀.₅Zr₀.₅O₂ between TiN(111) electrodes with 5.6 more O per nm², by its depth"], "model": "The clean cell has 374 atoms and an area of 160 Å², with sides of 15.2 and 10.5 Å. It repeats the electrode and the oxide with no vacuum, so it's a shorted capacitor with two interfaces, whose outer planes of metal are 18.1 Å apart. The electrode is 7 atomic planes of rock-salt TiN(111), ending in Ti. It's strained by +1.6% and +1.3% in the plane, to fit the oxide, which has r²SCAN's lattice. The oxide has 9 O atoms beyond its formula for each interface. Its interior is polarised across the layers, from interface 2 towards interface 1, and its planes of Hf and Zr alternate. From interface 1 to 2, its planes of 12 cations have 20, 24, 25, 24, 24, 24 and 21 O atoms before, between and after them. The oxide's first layer at interface 1 is polarised the other way, which makes a head-to-head wall about 5 Å in, with an extra O atom. The learned potential PET-MAD annealed its faces from 2200 K, with springs that kept the electrode whole and the layers from mixing. r²SCAN took the lowest of 3 such stacks, tried 14 local disturbances on it (none of the last round lowered it by over 0.06 eV), and relaxed its atoms and period. It is one model, and a real interface has many structures. The Zr atoms at the head-to-head wall can trap electrons, which then count in the charge state of a defect beside them.", "method": "Plane-wave PAW DFT, with waves that fade out about a cutoff of 510 eV and end at 561, a shifted 2×2×1 k-mesh and 0.2 eV of Gaussian smearing, extrapolated to none. The meta-GGA r²SCAN and the screened hybrid HSE06 each relaxed all the atoms, and the meta-GGA LAK is a single point on r²SCAN's structures. Each functional's last run had a search for lower electronic states, and a free spin unless a note says otherwise. A hybrid gives the oxide the widest gap of these, and is the least suited to the metal. The learned potential PET-MAD relaxed 11 starts at this site. r²SCAN relaxed 2 of the resulting forms and the unrelaxed site, and then the lowest with its ions moved as for a higher and a lower charge. HSE06 began from r²SCAN's lowest, from any near rival of another charge, from the unrelaxed site, and with those moves if a level lay near the Fermi level. Before r²SCAN's lowest form was chosen, another learned potential relaxed 64 distortions of the best so far, which gave no new form to try. The lattice is the clean stack's. Every formation energy includes r²SCAN's step to a 4×4×1 mesh, which is −0.01 eV. The oxide's band edges are its bulk's in the same functional, lined up by the potential at its inner atoms. The cell is neutral, so any charge on the defect comes from the electrodes, whose Fermi level sets it. Every value is for this cell's 6.3 × 10¹³ defects per cm², with no correction to a lone defect. Inside the oxide that density favours smaller charges, lowers a positive defect's levels and raises a negative one's. No value has vibrations or temperature.", "known_errors": "Against 10 measured barriers for electrons, in stacks with stoichiometric interfaces, HSE06 was 1.34 eV off on average (42% of their size), mostly too low. That failed our check, as it did no better between like cases than predicting no change. Against 8 measured barriers for electrons, in stacks with oxidised interfaces, HSE06 was 0.80 eV off on average (25% of their size), mostly too low. That failed our check, as it did no better between like cases than predicting no change. A defect's shift of the barrier had the measured sign in 9 of 9 cases in HSE06, as a median over sites, though 7 of those medians were under 0.1 eV. No formation energy or size of a shift was checked. Where this model's barriers differ from a real gate's, a defect inside the oxide can take another charge there, and its energy differs by about its charge times that. In r²SCAN, doubling the cell's area (at one k-point) lowered the formation energies of charged defects inside the oxide by 0.07 to 0.21 eV in HfO₂ (four cases, averaging 3.5% of their mean size) and by 0.4 to 0.5 eV in SiO₂ (three, 23%). It moved two in amorphous Al₂O₃ by −0.1 and +0.7 eV, the second of which had rebuilt the small cell's glass, and two at an interface by up to 0.06 eV. A harder search, from other random starts, agreed within 0.02 eV in 22 of 23 sampled cases, and lowered one O vacancy in a glass by 1.4 eV (23%). Both used only PET-MAD. Further starts from another learned potential lowered 5 of 50 cases by over 0.1 eV, by a median of 0.4 eV (19%) and up to 4.8, and the method says whether this case had those. No search annealed, so a lower form can still be missed, above all in a glass.", "notes": ["The functionals give it different charges, as the electrode's gain shows, and so different shifts.", "The barrier's shift is this form's, and not the defect's in general. In r²SCAN another form is 0.03 eV higher, and at this cell's density shifts it by +0.35 eV instead of +0.20.", "In LAK and r²SCAN the oxide's inner atoms hold a little charge at the Fermi level, in the tails of the electrode's states or in states of their own.", "The clean oxide has filled states of its own in its gap, 1.1 eV under the Fermi level in r²SCAN.", "With a free spin HSE06 makes a false magnet of this electrode (0.19 μB on its average atom), which its values here include.", "In HSE06 the spins of far atoms differ from the clean stack's, which adds noise to that energy."], "conventions": "A formation energy exchanges atoms with O₂ molecules. Edges and peaks count from the Fermi level, and the near atoms' places from the defect, with z rising through the oxide from interface 1 to 2. The barrier runs from the Fermi level to the oxide's conduction edge, and HSE06's is for its own relaxed stack. The bands' shift fades towards a far electrode because the two are shorted. The barrier's shift follows that of the bands back to the nearer interface, and a positive one raises the electrode's effective work function. A peak is one in the density of Kohn–Sham states on the oxide's atoms near the defect, between −5 and +2.8 eV, and isn't a charge transition level. An orbital of both spins that lay wholly on those atoms would count as two states. The energy of moving this site's O atom elsewhere is the vacancy's formation energy plus that of the O in its new place, in a separate cell with r²SCAN's structure, so the two don't interact. A negative scavenging energy means that the electrode's interior would take it. An O that is added at the interface often takes another's site and pushes that one along it or into the oxide, so its energy depends on this model's structure.", "the_site_in_the_clean_stack_in_r²SCAN": [{"atom": "O177", "bonds_angstrom": ["Hf 2.11", "Zr 2.19", "Hf 2.25", "Zr 2.31"], "bader_charge": -1.39}], "formation_energy_eV": {"HSE06": 5.99, "LAK": 5.87, "r²SCAN": 6.12}, "scavenging_energies_eV": {"between the electrode's inner atoms": {"HSE06": 7.08, "LAK": 7.34, "r²SCAN": 7.25}, "in a vacancy of N that the electrode already has": {"HSE06": 1.54, "LAK": 1.02, "r²SCAN": 1.19}}, "electron_barrier_of_the_clean_interface_eV": {"HSE06": 0.48, "LAK": 0.12, "r²SCAN": 0.15}, "shift_of_that_barrier_eV": {"HSE06": 0.22, "LAK": 0.37, "r²SCAN": 0.2}, "agreement_of_the_functionals": {"formation_energy": "the same sign in all, with a spread of 0.25 eV, or 4% of its mean size", "shift_of_the_barrier": "the same sign in all, with a spread of 0.17 eV, or 65% of its mean size"}, "relaxed_structure": {"HSE06": {"bonds_angstrom": {"Hf154": {"O362": 2.1, "O165": 2.1, "O169": 2.19, "O143": 2.2, "O180": 2.24, "O142": 2.27}, "Zr190": {"O165": 2.1, "O204": 2.17, "O214": 2.18, "O201": 2.24, "O178": 2.24, "O167": 2.31}, "Hf155": {"O178": 2.1, "O142": 2.12, "O145": 2.13, "O168": 2.13, "O171": 2.17, "O141": 2.33}, "Zr191": {"O203": 2.1, "O215": 2.12, "O173": 2.13, "O180": 2.18, "O210": 2.19, "O168": 2.23}}, "distances_across_the_vacancy_angstrom": {"Hf154–Hf155": {"now": 3.28, "clean": 3.41}, "Hf154–Zr190": {"now": 3.31, "clean": 3.47}, "Zr190–Hf155": {"now": 3.34, "clean": 3.51}, "Hf154–Zr191": {"now": 3.53, "clean": 3.54}, "Hf155–Zr191": {"now": 3.71, "clean": 3.71}, "Zr190–Zr191": {"now": 3.89, "clean": 4.01}}, "largest_move_of_a_host_atom_angstrom": {"within 5 Å": 0.14, "beyond": 0.06}, "near_atoms_angstrom": {"Hf154": [-1.03, 1.14, -1.35], "Zr190": [-1.37, -1.22, 0.95], "Hf155": [1.05, -1.4, -1.35], "Zr191": [1.51, 1.38, 1.07], "O168": [2.37, 0.0, -0.45], "O165": [-2.49, 0.07, -0.28], "O180": [0.05, 2.57, -0.02], "O178": [0.07, -2.66, 0.02], "O142": [0.61, 0.23, -2.63], "O214": [-0.32, -0.76, 2.8], "O203": [2.29, -0.11, 2.33], "O215": [0.46, 1.9, 2.84], "O201": [-2.68, 0.02, 2.26], "O169": [-2.43, 2.59, -0.51], "O171": [2.55, -2.55, -0.27], "O362": [-2.23, 0.27, -2.84], "O167": [-2.43, -2.65, -0.54], "O141": [-0.56, -2.46, -2.66], "O173": [2.53, 2.72, -0.24], "O143": [-0.5, 2.85, -2.62], "O204": [-2.21, -2.73, 2.26], "O145": [2.24, -2.33, -2.84], "O210": [2.76, 2.69, 2.32]}}, "r²SCAN": {"bonds_angstrom": {"Hf154": {"O165": 2.1, "O362": 2.11, "O169": 2.19, "O143": 2.22, "O180": 2.24, "O142": 2.27}, "Zr190": {"O165": 2.11, "O204": 2.17, "O214": 2.19, "O178": 2.23, "O201": 2.24, "O167": 2.32}, "Hf155": {"O178": 2.11, "O168": 2.12, "O142": 2.13, "O145": 2.14, "O171": 2.18, "O141": 2.35}, "Zr191": {"O203": 2.11, "O215": 2.12, "O173": 2.14, "O180": 2.18, "O210": 2.21, "O168": 2.23}}, "distances_across_the_vacancy_angstrom": {"Hf154–Hf155": {"now": 3.26, "clean": 3.41}, "Hf154–Zr190": {"now": 3.3, "clean": 3.47}, "Zr190–Hf155": {"now": 3.32, "clean": 3.5}, "Hf154–Zr191": {"now": 3.5, "clean": 3.53}, "Hf155–Zr191": {"now": 3.69, "clean": 3.69}, "Zr190–Zr191": {"now": 3.86, "clean": 4.0}}, "largest_move_of_a_host_atom_angstrom": {"within 5 Å": 0.14, "beyond": 0.06}}, "r²SCAN's other form, which is the lowest in LAK": {"bonds_angstrom": {"Hf154": {"O165": 2.1, "O362": 2.13, "O169": 2.16, "O180": 2.2, "O143": 2.23, "O142": 2.33}, "Zr190": {"O165": 2.16, "O214": 2.19, "O204": 2.29, "O178": 2.29, "O201": 2.32, "O167": 2.51}, "Hf155": {"O178": 2.11, "O168": 2.13, "O142": 2.14, "O171": 2.16, "O145": 2.22, "O141": 2.64}, "Zr191": {"O215": 2.1, "O203": 2.15, "O180": 2.2, "O168": 2.28, "O214": 2.53, "O173": 2.62}}, "distances_across_the_vacancy_angstrom": {"Hf154–Hf155": {"now": 3.25, "clean": 3.41}, "Hf154–Zr190": {"now": 3.18, "clean": 3.47}, "Zr190–Hf155": {"now": 3.1, "clean": 3.5}, "Hf154–Zr191": {"now": 3.23, "clean": 3.53}, "Hf155–Zr191": {"now": 3.29, "clean": 3.69}, "Zr190–Zr191": {"now": 3.03, "clean": 4.0}}, "new_bonds_between_host_atoms_angstrom": {"O172–Zr195": 2.55, "Zr191–O214": 2.53}, "broken_bonds_angstrom": {"Zr191–O210": 2.92}, "largest_move_of_a_host_atom_angstrom": {"within 5 Å": 0.63, "beyond": 0.24}}}, "other_minima_without_the_electronic_search": {"HSE06": [{"eV_higher": 0.03}, {"eV_higher": 0.12}], "r²SCAN": [{"eV_higher": 0.03}, {"eV_higher": 0.13, "spin_in_the_oxide_muB": 0.9}]}, "electrons": {"HSE06": {"oxide_edges_nearest_the_defect_in_the_clean_stack_eV": {"valence": -5.0, "conduction": 0.56}, "those_edges_as_the_layer_of_defects_shifts_them_eV": {"valence": -4.87, "conduction": 0.69}, "peaks_that_it_adds_in_that_gap": [{"eV": -2.0, "state": "filled", "states_on_the_near_atoms": 1.5, "mostly_on": ["Hf154", "Zr190", "Hf155", "Zr191"]}, {"eV": -0.64, "state": "filled", "states_on_the_near_atoms": 0.8, "mostly_on": ["Zr190", "Hf154", "Hf155"]}], "bader_electrons_gained_by_the_electrode": -0.47, "bader_charges": {"Hf154": 2.0, "Zr190": 2.15, "Hf155": 2.34, "Zr191": 2.4}, "their_changes_from_the_clean_stack": {"Hf154": -0.73, "Zr190": -0.43, "Hf155": -0.38, "Zr191": -0.18}, "spin_on_the_near_atoms_muB": 0.82, "shift_of_the_oxide's_bands_eV_by_distance_from_that_interface": {"4 Å": 0.12, "7 Å": 0.14, "10 Å": 0.12, "12 Å": 0.1, "15 Å": 0.06}}, "LAK": {"oxide_edges_nearest_the_defect_in_the_clean_stack_eV": {"valence": -4.37, "conduction": 0.21}, "those_edges_as_the_layer_of_defects_shifts_them_eV": {"valence": -4.12, "conduction": 0.46}, "peaks_that_it_adds_in_that_gap": [{"eV": -2.18, "state": "filled", "states_on_the_near_atoms": 1.8, "mostly_on": ["Zr191", "Zr190", "Hf154", "Hf155"]}, {"eV": -0.6, "state": "filled", "states_on_the_near_atoms": 1.9, "mostly_on": ["Zr190", "Zr191", "Hf155", "Hf154"]}], "bader_electrons_gained_by_the_electrode": -0.83, "bader_charges": {"Hf154": 2.17, "Zr190": 1.88, "Hf155": 1.99, "Zr191": 1.6}, "their_changes_from_the_clean_stack": {"Hf154": -0.55, "Zr190": -0.7, "Hf155": -0.72, "Zr191": -0.96}, "spin_on_the_near_atoms_muB": 0.0, "shift_of_the_oxide's_bands_eV_by_distance_from_that_interface": {"4 Å": 0.23, "7 Å": 0.23, "10 Å": 0.17, "12 Å": 0.12, "15 Å": 0.07}}, "r²SCAN": {"oxide_edges_nearest_the_defect_in_the_clean_stack_eV": {"valence": -4.22, "conduction": 0.24}, "those_edges_as_the_layer_of_defects_shifts_them_eV": {"valence": -4.1, "conduction": 0.35}, "peaks_that_it_adds_in_that_gap": [{"eV": -1.76, "state": "filled", "states_on_the_near_atoms": 1.6, "mostly_on": ["Hf154", "Zr190", "Hf155", "Zr191"]}, {"eV": -0.47, "state": "filled", "states_on_the_near_atoms": 0.8, "mostly_on": ["Zr190", "Hf154", "Hf155"]}], "bader_electrons_gained_by_the_electrode": -0.46, "bader_charges": {"Hf154": 1.96, "Zr190": 2.11, "Hf155": 2.23, "Zr191": 2.33}, "their_changes_from_the_clean_stack": {"Hf154": -0.7, "Zr190": -0.42, "Hf155": -0.43, "Zr191": -0.2}, "spin_on_the_near_atoms_muB": 0.67, "shift_of_the_oxide's_bands_eV_by_distance_from_that_interface": {"4 Å": 0.11, "7 Å": 0.12, "9 Å": 0.1, "12 Å": 0.08, "15 Å": 0.04}}}, "run_times": ["search of the defect's forms with the learned potential PET-MAD, 5 runs (373 to 375 atoms): 249 to 1,255 s each on 16 vCPUs (AMD EPYC, Intel Xeon).", "relaxation with r²SCAN, 16 runs (373 to 375 atoms): 123 to 5,240 s each on 32 vCPUs (AMD EPYC, AMD EPYC 9755).", "single point with r²SCAN, 10 runs (373 to 375 atoms): 703 to 1,711 s each on 32 vCPUs (AMD EPYC).", "relaxations with a learned potential, and not DFT, 5 runs (373 to 375 atoms): 10 to 13 s each on one shared H100.", "single point with r²SCAN, 4 runs (373 atoms): 70 to 84 s each on one H100.", "single point with HSE06, 4 runs (374 to 375 atoms): 134 to 2,319 s each on one H200.", "relaxation with HSE06 (374 atoms): 435 s on one H200.", "relaxation with HSE06, 5 runs (373 atoms): 279 to 432 s each on one H100.", "single point with HSE06, 6 runs (373 to 375 atoms): 145 to 722 s each on one H100.", "single point with LAK, 8 runs (373 to 375 atoms): 1,137 to 3,142 s each on 32 vCPUs (AMD EPYC, AMD EPYC 9755).", "survey of an interstitial's places with the learned potential PET-MAD, 2 runs (375 atoms): 281 to 320 s each on 16 vCPUs (AMD EPYC, Intel Xeon).", "single point with PBEsol, 5 runs (373 to 375 atoms): 508 to 1,277 s each on 32 vCPUs (AMD EPYC)."]}